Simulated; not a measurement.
{"material": "Cu₂As on Ge(110)", "family": "metallic compounds on silicon and germanium", "design": {"semiconductor": "Ge", "face": "(110)", "contact": "Cu2As"}, "name": "Cu₂As on Ge(110)", "semiconductor": "Ge", "semiconductor_face": "(110)", "contact": "Cu2As", "contact_structure": "relaxed from COD 1527863", "contact_space_group": "P4/nmm", "spin": "none, so any magnetic order is left out", "terminating_element": null, "segregated_element": null, "method": "Periodic cells of alternating semiconductor and contact, each with two interfaces and its own orientation of the contact, which takes the strain. The learned potential PET-MAD chose each cell's endings and arrangement. Our DFT code then relaxed all but the semiconductor's middle in r²SCAN (PAW, 480 eV). A barrier joins r²SCAN's Fermi level to the bulk's HSE06 band edges through the electrostatic potential in that middle, with spin–orbit coupling in the valence edge. It and the interface energy are means of the cell's two interfaces. The interface energy is against the bulk semiconductor and the strained contact, whose strain energy is the learned potential's, at the chemical potentials given, which are in the middle of any range that is left free, and against the pure element for any added atoms. That with no reservoir has each cell at the potentials that favour it least, of those that the two crystals allow. A relaxation has settled once its forces are under 0.12 eV/Å and the next step promises under 0.03 eV, or once they are under 0.35 eV/Å and two steps have gained under 0.03 eV.", "check_against_measurements": {"summary": "This method failed its comparison with measurements on such contacts. Against published barriers of 12 compound contacts on Si and Ge, half of them sputtered nitrides and most with one reading, it was 0.30 eV off (root mean square). The difference between two contacts was 0.36 eV off, which is worse than the 0.26 eV of predicting none, and had the right sign in only 7 of 18 pairs that differ by 0.2 eV or more. Three of the nitrides, including the worst miss, had an amorphous layer at the interface, which the calculation lacks, but it fails without them too. SiGe and interface energies are unchecked. So these values are this method's, and aren't known to be a real contact's.", "properties": {}}, "known_limit": "In the comparison with measurements, six of the seven contacts on Ge whose electron barriers were calculated under 0.35 eV measure 0.49 to 0.60 eV. So a low calculated electron barrier on Ge, or a high one for holes, is probably not a real contact's.", "notes": ["arsenic's chemical potential is against its layers as r²SCAN relaxed them, which lie much further apart than in grey arsenic", "every interface is clean and at 0 K; the search lets the outer 3 to 4 Å of each crystal mix, which for a reactive metal can take up most or all of the contact, as that may be only 11 Å thick", "the search is short and can miss the lowest arrangement, and the barriers have no image lowering or band bending", "the k-mesh is shifted to leave out the zone's centre, so states at a band's very edge aren't sampled; a negative barrier means that the Fermi level lies in the band, and its size is rough", "VASP supplied the band edges' small steps from the k-mesh to the true extrema, and the spin–orbit shift"], "caution": "Some of these results are doubtful; see the notes after them.", "electron_barrier_eV": 0.62, "hole_barrier_eV": 0.03, "hse06_band_gap_eV": 0.65, "interface_energy_J_per_m2": 0.55, "interface_energy_with_no_reservoir_J_per_m2": 0.55, "values_are": "means over the cells", "cells_without_a_result": 0, "barrier_standard_error_eV": 0.07, "barrier_standard_error_is": "from the 0.14 eV by which such a contact's cells usually scatter", "chemical_potentials_against_the_elements_eV": {"Ge": 0.0, "Cu": 0.01, "As": 0.01}, "cells": [{"contact_face": "(100)", "contact_strains_percent": [6.2, -3.3], "area_angstrom2": 45.6, "formula": "As14Cu27Ge60", "electron_barrier_eV": 0.64, "hole_barrier_eV": 0.01, "interface_energy_J_per_m2": 0.4, "k_mesh": [4, 4, 1], "largest_force_eV_per_angstrom": 0.066, "relaxation_settled": true, "thickest_mixed_layer_angstrom": 0.0, "contact_atoms": 41, "contact_atoms_over_3.6_angstrom_from_the_semiconductors": 32, "structure_from_the_learned_potential": {"lattice_angstrom": [[4.013, 5.676, 0.0], [-4.013, 5.676, 0.0], [3.826, 0.214, 43.783]], "species": ["Cu", "Cu", "As", "As", "Cu", "Cu", "Cu", "Cu", "Cu", "As", "As", "Ge", "Ge", "Ge", "Ge", "Ge", "Ge", "Ge", "Ge", "Ge", "Ge", "Ge", "Ge", "Ge", "Ge", "Ge", "Ge", "Ge", "Ge", "Ge", "Ge", "Ge", "Ge", "Ge", "Ge", "Ge", "Ge", "Ge", "Ge", "Ge", "Ge", "Ge", "Ge", "Ge", "Ge", "Ge", "Ge", "Ge", "Ge", "Ge", "Ge", "Ge", "Ge", "Ge", "Ge", "Ge", "Ge", "Ge", "Ge", "Ge", "Ge", "Ge", "Ge", "Ge", "Ge", "Ge", "Ge", "Ge", "Ge", "Ge", "Ge", "As", "As", "Cu", "Cu", "Cu", "Cu", "Cu", "Cu", "As", "As", "Cu", "Cu", "As", "As", "Cu", "Cu", "Cu", "Cu", "As", "As", "Cu", "Cu", "Cu", "Cu", "As", "As", "Cu", "Cu", "Cu", "Cu"], "cartesian_positions_angstrom": [[0.038, 2.997, -17.986], [0.031, 8.24, -18.032], [2.118, 6.958, -17.872], [-2.063, 6.969, -17.877], [2.512, 4.606, -17.868], [-2.427, 4.613, -17.82], [0.021, 5.571, -17.804], [1.998, 2.891, -16.091], [2.02, 8.548, -16.081], [0.01, 9.842, -15.952], [-0.004, 4.176, -15.845], [-2.011, 7.174, -14.202], [2.018, 7.162, -14.194], [0.008, 0.056, -14.046], [0.001, 5.76, -13.994], [-2.006, 8.491, -12.104], [2.012, 8.487, -12.102], [0.005, 9.922, -12.074], [0.002, 4.25, -12.044], [-2.005, 7.101, -10.065], [2.012, 7.098, -10.063], [0.004, 11.344, -10.059], [0.002, 5.673, -10.042], [-2.005, 8.508, -8.04], [2.008, 8.507, -8.039], [0.002, 9.936, -8.037], [0.001, 4.258, -8.031], [-2.007, 7.095, -6.02], [2.007, 7.095, -6.02], [-4.013, 5.676, -6.02], [0.0, 5.676, -6.02], [0.0, 9.932, -4.013], [0.0, 4.257, -4.013], [-2.007, 8.514, -4.013], [-2.007, 2.838, -4.013], [-2.007, 7.095, -2.007], [2.007, 7.095, -2.007], [-4.013, 5.676, -2.007], [0.0, 5.676, -2.007], [0.0, 9.932, 0.0], [0.0, 4.257, 0.0], [-2.007, 8.514, 0.0], [-2.007, 2.838, 0.0], [-2.007, 7.095, 2.007], [2.007, 7.095, 2.007], [-4.013, 5.676, 2.007], [0.0, 5.676, 2.007], [0.0, 9.932, 4.013], [0.0, 4.257, 4.013], [-2.007, 8.514, 4.013], [-2.007, 2.838, 4.013], [-2.007, 7.095, 6.02], [2.007, 7.095, 6.02], [-4.013, 5.676, 6.02], [0.0, 5.676, 6.02], [-0.004, 9.934, 8.034], [-0.003, 4.257, 8.031], [2.005, 2.833, 8.035], [2.002, 8.505, 8.047], [-2.009, 7.088, 10.047], [0.004, 5.669, 10.045], [-0.009, 11.345, 10.049], [2.004, 7.105, 10.082], [-0.003, 4.243, 12.047], [-0.004, 9.916, 12.05], [-2.012, 8.498, 12.065], [2.004, 8.485, 12.139], [0.042, 5.757, 13.985], [3.964, 5.76, 13.984], [-2.01, 7.137, 14.123], [2.002, 7.239, 14.29], [-0.033, 9.932, 15.975], [0.022, 4.255, 15.974], [-2.001, 8.364, 16.113], [-2.011, 2.978, 16.222], [-2.023, 5.666, 16.286], [2.001, 4.798, 17.316], [-0.125, 5.72, 17.952], [-3.898, 5.695, 18.0], [1.999, 7.134, 18.1], [-2.034, 7.181, 18.231], [0.006, 8.698, 18.21], [-0.045, 3.037, 18.258], [-0.048, 10.156, 20.18], [-0.099, 4.542, 20.185], [1.911, 3.008, 20.136], [1.931, 8.577, 20.072], [-0.125, 1.235, 20.188], [-0.128, 6.946, 20.106], [1.956, 7.035, 22.03], [-2.113, 7.035, 22.049], [-0.085, 8.454, 22.083], [-0.085, 2.975, 22.012], [1.999, 4.649, 21.953], [-2.15, 4.626, 21.874], [-0.111, 10.235, 23.75], [-0.124, 4.549, 23.886], [1.898, 3.038, 23.964], [1.881, 8.677, 23.925], [-0.019, 1.267, 23.761], [-0.149, 6.927, 24.25]]}, "structure_relaxed_in_r2scan": {"lattice_angstrom": [[4.013, 5.676, 0.0], [-4.013, 5.676, 0.0], [3.838, 0.137, 43.73]], "species": ["Cu", "Cu", "As", "As", "Cu", "Cu", "Cu", "Cu", "Cu", "As", "As", "Ge", "Ge", "Ge", "Ge", "Ge", "Ge", "Ge", "Ge", "Ge", "Ge", "Ge", "Ge", "Ge", "Ge", "Ge", "Ge", "Ge", "Ge", "Ge", "Ge", "Ge", "Ge", "Ge", "Ge", "Ge", "Ge", "Ge", "Ge", "Ge", "Ge", "Ge", "Ge", "Ge", "Ge", "Ge", "Ge", "Ge", "Ge", "Ge", "Ge", "Ge", "Ge", "Ge", "Ge", "Ge", "Ge", "Ge", "Ge", "Ge", "Ge", "Ge", "Ge", "Ge", "Ge", "Ge", "Ge", "Ge", "Ge", "Ge", "Ge", "As", "As", "Cu", "Cu", "Cu", "Cu", "Cu", "Cu", "As", "As", "Cu", "Cu", "As", "As", "Cu", "Cu", "Cu", "Cu", "As", "As", "Cu", "Cu", "Cu", "Cu", "As", "As", "Cu", "Cu", "Cu", "Cu"], "cartesian_positions_angstrom": [[0.025, 3.03, -17.982], [0.027, 8.315, -18.002], [2.12, 6.966, -17.868], [-2.069, 6.968, -17.882], [2.419, 4.596, -17.776], [-2.352, 4.604, -17.72], [0.022, 5.602, -17.735], [2.011, 2.837, -16.062], [2.009, 8.496, -16.044], [0.011, 9.796, -15.887], [-0.003, 4.105, -15.799], [-2.009, 7.152, -14.147], [2.022, 7.137, -14.134], [0.011, 0.053, -14.035], [0.003, 5.76, -13.992], [-2.003, 8.502, -12.084], [2.013, 8.502, -12.081], [0.005, 9.921, -12.054], [0.005, 4.248, -12.035], [-2.005, 7.1, -10.057], [2.011, 7.098, -10.055], [0.004, 11.347, -10.051], [0.002, 5.677, -10.039], [-2.005, 8.507, -8.037], [2.009, 8.507, -8.037], [0.002, 9.938, -8.034], [0.002, 4.262, -8.03], [-2.007, 7.095, -6.02], [2.007, 7.095, -6.02], [-4.013, 5.676, -6.02], [0.0, 5.676, -6.02], [0.0, 9.932, -4.013], [0.0, 4.257, -4.013], [-2.007, 8.514, -4.013], [-2.007, 2.838, -4.013], [-2.007, 7.095, -2.007], [2.007, 7.095, -2.007], [-4.013, 5.676, -2.007], [0.0, 5.676, -2.007], [0.0, 9.932, 0.0], [0.0, 4.257, 0.0], [-2.007, 8.514, 0.0], [-2.007, 2.838, 0.0], [-2.007, 7.095, 2.007], [2.007, 7.095, 2.007], [-4.013, 5.676, 2.007], [0.0, 5.676, 2.007], [0.0, 9.932, 4.013], [0.0, 4.257, 4.013], [-2.007, 8.514, 4.013], [-2.007, 2.838, 4.013], [-2.007, 7.095, 6.02], [2.007, 7.095, 6.02], [-4.013, 5.676, 6.02], [0.0, 5.676, 6.02], [-0.003, 9.934, 8.026], [-0.001, 4.259, 8.027], [2.005, 2.829, 8.032], [2.005, 8.505, 8.041], [-2.01, 7.084, 10.042], [0.002, 5.668, 10.04], [-0.008, 11.344, 10.038], [2.004, 7.102, 10.067], [0.001, 4.235, 12.036], [-0.008, 9.909, 12.032], [-2.011, 8.492, 12.057], [2.003, 8.494, 12.11], [0.055, 5.758, 13.968], [3.95, 5.754, 13.962], [-2.012, 7.104, 14.091], [2.006, 7.237, 14.242], [-0.017, 9.907, 15.946], [0.022, 4.234, 15.952], [-2.005, 8.365, 16.08], [-1.999, 2.942, 16.191], [-2.013, 5.653, 16.307], [2.008, 4.79, 17.292], [-0.1, 5.734, 17.976], [-3.906, 5.694, 17.995], [2.009, 7.133, 18.085], [-2.034, 7.182, 18.217], [-0.016, 8.726, 18.21], [-0.021, 3.084, 18.237], [-0.053, 10.182, 20.194], [-0.085, 4.543, 20.205], [1.916, 2.992, 20.147], [1.929, 8.638, 20.047], [-0.162, 1.271, 20.132], [-0.084, 6.967, 20.122], [1.915, 7.044, 21.996], [-2.106, 7.017, 22.058], [-0.102, 8.503, 22.059], [-0.075, 2.934, 22.016], [1.95, 4.677, 21.947], [-2.107, 4.637, 21.901], [-0.102, 10.231, 23.741], [-0.134, 4.584, 23.856], [1.876, 3.039, 23.939], [1.908, 8.672, 23.912], [-0.06, 1.252, 23.785], [-0.153, 6.954, 24.15]]}}, {"contact_face": "(110)", "contact_strains_percent": [0.1, -3.3], "area_angstrom2": 91.1, "formula": "As36Cu65Ge104", "electron_barrier_eV": 0.66, "hole_barrier_eV": -0.01, "interface_energy_J_per_m2": 0.62, "k_mesh": [6, 2, 1], "largest_force_eV_per_angstrom": 0.068, "relaxation_settled": true, "thickest_mixed_layer_angstrom": 0.0, "contact_atoms": 101, "contact_atoms_over_3.6_angstrom_from_the_semiconductors": 78, "structure_from_the_learned_potential": {"lattice_angstrom": [[0.0, 5.676, 0.0], [-16.053, 0.0, 0.0], [7.008, 0.094, 42.497]], "species": ["Cu", "Cu", "Cu", "Cu", "Cu", "Cu", "As", "As", "As", "As", "As", "As", "Cu", "Cu", "Cu", "Cu", "Cu", "As", "Cu", "Cu", "Cu", "As", "As", "As", "Cu", "Cu", "As", "As", "Cu", "Ge", "Ge", "Ge", "Ge", "Ge", "Ge", "Ge", "Ge", "Ge", "Ge", "Ge", "Ge", "Ge", "Ge", "Ge", "Ge", "Ge", "Ge", "Ge", "Ge", "Ge", "Ge", "Ge", "Ge", "Ge", "Ge", "Ge", "Ge", "Ge", "Ge", "Ge", "Ge", "Ge", "Ge", "Ge", "Ge", "Ge", "Ge", "Ge", "Ge", "Ge", "Ge", "Ge", "Ge", "Ge", "Ge", "Ge", "Ge", "Ge", "Ge", "Ge", "Ge", "Ge", "Ge", "Ge", "Ge", "Ge", "Ge", "Ge", "Ge", "Ge", "Ge", "Ge", "Ge", "Ge", "Ge", "Ge", "Ge", "Ge", "Ge", "Ge", "Ge", "Ge", "Ge", "Ge", "Ge", "Ge", "Ge", "Ge", "Ge", "Ge", "Ge", "Ge", "Ge", "Ge", "Ge", "Ge", "Ge", "Ge", "Ge", "Ge", "Ge", "Ge", "Ge", "Ge", "Ge", "Ge", "Ge", "Ge", "Ge", "Ge", "Ge", "Ge", "Ge", "Cu", "As", "As", "Cu", "Cu", "Cu", "As", "As", "As", "Cu", "Cu", "As", "Cu", "Cu", "Cu", "Cu", "Cu", "Cu", "As", "As", "As", "As", "As", "As", "Cu", "Cu", "Cu", "Cu", "Cu", "Cu", "Cu", "Cu", "Cu", "Cu", "Cu", "Cu", "As", "As", "As", "Cu", "Cu", "Cu", "As", "As", "As", "Cu", "Cu", "Cu", "Cu", "Cu", "Cu", "Cu", "Cu", "Cu", "As", "As", "As", "Cu", "Cu", "Cu", "As", "As", "As", "Cu", "Cu", "Cu", "Cu", "Cu", "Cu", "Cu", "Cu", "Cu"], "cartesian_positions_angstrom": [[-5.326, 5.309, -17.252], [-10.451, 5.34, -17.178], [-7.992, 1.719, -17.118], [-16.023, 5.205, -17.288], [-13.33, 1.842, -17.014], [-2.636, 1.819, -17.036], [-13.404, 5.161, -17.241], [-2.61, 5.136, -17.298], [0.015, 1.901, -17.126], [-10.66, 2.001, -16.84], [-7.87, 5.029, -16.812], [-5.36, 1.995, -16.885], [-14.787, 3.5, -15.749], [-1.276, 3.494, -15.75], [-3.942, 3.698, -15.738], [-12.072, 3.694, -15.695], [-9.433, 3.726, -15.404], [-7.705, 2.043, -14.73], [-13.658, 5.454, -14.718], [-2.401, 5.462, -14.742], [-7.241, 4.577, -14.448], [-0.007, 5.143, -14.371], [-2.779, 2.054, -14.327], [-13.395, 2.061, -14.312], [-5.318, 2.079, -14.316], [-10.903, 1.969, -14.214], [-4.842, 5.323, -14.152], [-11.25, 5.226, -14.047], [-9.023, 0.468, -13.526], [-0.008, 4.159, -12.148], [-8.091, 4.321, -12.122], [-6.077, 2.835, -12.112], [-2.146, 2.937, -12.091], [-9.896, 2.626, -12.068], [-13.942, 2.901, -12.06], [-4.16, 4.355, -11.969], [-11.838, 4.161, -11.894], [-0.013, 5.674, -10.163], [-14.012, 1.384, -10.116], [-2.036, 1.442, -10.116], [-6.084, 1.447, -10.059], [-8.011, 5.614, -10.019], [-11.975, 5.688, -9.994], [-4.066, 0.082, -9.996], [-9.967, 1.39, -9.968], [-14.062, 2.813, -8.073], [0.002, 4.29, -8.084], [-1.993, 2.837, -8.063], [-6.02, 2.832, -8.029], [-4.011, 4.264, -8.037], [-10.024, 2.848, -8.005], [-12.05, 4.244, -8.019], [-8.012, 4.245, -8.001], [-14.047, 1.419, -6.02], [-10.033, 1.419, -6.02], [-6.02, 1.419, -6.02], [-2.007, 1.419, -6.02], [-12.04, 0.0, -6.02], [-8.027, 0.0, -6.02], [-4.013, 0.0, -6.02], [0.0, 0.0, -6.02], [-12.04, 4.257, -4.013], [-8.027, 4.257, -4.013], [-4.013, 4.257, -4.013], [0.0, 4.257, -4.013], [-10.033, 2.838, -4.013], [-6.02, 2.838, -4.013], [-2.007, 2.838, -4.013], [-14.047, 2.838, -4.013], [-10.033, 1.419, -2.007], [-6.02, 1.419, -2.007], [-2.007, 1.419, -2.007], [-14.047, 1.419, -2.007], [-8.027, 0.0, -2.007], [-4.013, 0.0, -2.007], [0.0, 0.0, -2.007], [-12.04, 0.0, -2.007], [-8.027, 4.257, 0.0], [-4.013, 4.257, 0.0], [0.0, 4.257, 0.0], [-12.04, 4.257, 0.0], [-6.02, 2.838, 0.0], [-2.007, 2.838, 0.0], [-14.047, 2.838, 0.0], [-10.033, 2.838, 0.0], [-6.02, 1.419, 2.007], [-2.007, 1.419, 2.007], [-14.047, 1.419, 2.007], [-10.033, 1.419, 2.007], [-4.013, 0.0, 2.007], [0.0, 0.0, 2.007], [-12.04, 0.0, 2.007], [-8.027, 0.0, 2.007], [-4.013, 4.257, 4.013], [0.0, 4.257, 4.013], [-12.04, 4.257, 4.013], [-8.027, 4.257, 4.013], [-2.007, 2.838, 4.013], [-14.047, 2.838, 4.013], [-10.033, 2.838, 4.013], [-6.02, 2.838, 4.013], [-2.007, 1.419, 6.02], [-14.047, 1.419, 6.02], [-10.033, 1.419, 6.02], [-6.02, 1.419, 6.02], [0.0, 0.0, 6.02], [-12.04, 0.0, 6.02], [-8.027, 0.0, 6.02], [-4.013, 0.0, 6.02], [-4.006, 4.234, 7.984], [-6.031, 2.872, 7.979], [-8.046, 4.259, 8.013], [-1.992, 2.835, 8.021], [0.009, 4.269, 8.066], [-14.043, 2.807, 8.09], [-12.046, 4.276, 8.087], [-10.052, 2.82, 8.067], [-5.985, 1.469, 9.961], [-7.961, 5.72, 9.971], [-0.064, 0.0, 10.11], [-4.063, 5.661, 9.949], [-2.087, 1.396, 10.008], [-14.065, 1.373, 10.146], [-9.994, 1.396, 10.108], [-12.02, 5.648, 10.173], [-7.847, 4.246, 11.899], [-0.126, 4.154, 12.059], [-5.901, 2.733, 12.059], [-9.883, 2.888, 12.072], [-14.095, 2.843, 12.128], [-4.137, 4.449, 12.067], [-2.23, 2.882, 11.951], [-11.992, 4.141, 12.163], [-5.066, 0.68, 13.414], [-7.244, 5.348, 14.022], [-0.618, 5.027, 14.312], [-3.183, 5.089, 14.307], [-6.784, 2.12, 14.274], [-0.652, 1.703, 14.646], [-14.312, 1.992, 14.424], [-9.228, 2.113, 14.349], [-11.847, 5.042, 14.431], [-14.201, 5.372, 14.867], [-9.547, 5.554, 14.886], [-3.01, 1.862, 14.091], [-4.716, 3.225, 15.388], [-15.595, 3.547, 15.915], [-13.005, 3.427, 15.9], [-7.832, 3.758, 15.744], [-2.15, 3.405, 15.781], [-10.494, 3.504, 15.901], [-3.706, 5.027, 16.831], [-6.303, 1.988, 16.802], [-0.92, 1.881, 17.26], [-11.711, 1.903, 17.329], [-14.339, 5.123, 17.402], [-9.037, 5.151, 17.361], [-14.339, 1.811, 17.376], [-9.002, 1.838, 17.096], [-11.693, 5.205, 17.39], [-6.258, 5.278, 17.195], [-3.642, 1.691, 17.287], [-1.057, 5.206, 17.272], [-15.746, 3.525, 18.629], [-4.99, 3.485, 18.387], [-10.303, 3.436, 18.638], [-2.419, 3.53, 18.464], [-7.557, 3.444, 18.439], [-13.03, 3.513, 18.699], [-1.114, 5.068, 19.953], [-6.22, 5.081, 19.872], [-11.647, 5.095, 20.047], [-3.657, 5.164, 20.024], [-8.956, 5.172, 19.9], [-14.435, 5.192, 20.026], [-3.712, 1.879, 19.845], [-8.863, 1.889, 19.966], [-14.409, 1.886, 20.03], [-1.045, 1.77, 19.828], [-6.279, 1.793, 19.989], [-11.722, 1.789, 19.96], [-2.365, 3.352, 21.341], [-7.569, 3.524, 21.292], [-13.08, 3.511, 21.358], [-4.927, 3.46, 21.355], [-10.299, 3.433, 21.3], [-15.799, 3.408, 21.34], [-3.576, 5.135, 22.69], [-8.971, 5.134, 22.538], [-14.478, 5.138, 22.623], [-6.26, 5.24, 22.611], [-11.645, 5.216, 22.62], [-1.018, 5.186, 22.55], [-6.237, 1.938, 22.748], [-11.755, 1.921, 22.681], [-1.018, 1.889, 22.831], [-3.643, 1.825, 23.007], [-8.921, 1.82, 22.729], [-14.382, 1.824, 22.824], [-4.936, 3.643, 24.162], [-10.338, 3.519, 23.962], [-15.72, 3.59, 24.128], [-7.646, 3.559, 23.998], [-13.072, 3.574, 24.068], [-2.261, 3.613, 24.19]]}, "structure_relaxed_in_r2scan": {"lattice_angstrom": [[0.0, 5.676, 0.0], [-16.053, 0.0, 0.0], [7.012, 0.11, 42.44]], "species": ["Cu", "Cu", "Cu", "Cu", "Cu", "Cu", "As", "As", "As", "As", "As", "As", "Cu", "Cu", "Cu", "Cu", "Cu", "As", "Cu", "Cu", "Cu", "As", "As", "As", "Cu", "Cu", "As", "As", "Cu", "Ge", "Ge", "Ge", "Ge", "Ge", "Ge", "Ge", "Ge", "Ge", "Ge", "Ge", "Ge", "Ge", "Ge", "Ge", "Ge", "Ge", "Ge", "Ge", "Ge", "Ge", "Ge", "Ge", "Ge", "Ge", "Ge", "Ge", "Ge", "Ge", "Ge", "Ge", "Ge", "Ge", "Ge", "Ge", "Ge", "Ge", "Ge", "Ge", "Ge", "Ge", "Ge", "Ge", "Ge", "Ge", "Ge", "Ge", "Ge", "Ge", "Ge", "Ge", "Ge", "Ge", "Ge", "Ge", "Ge", "Ge", "Ge", "Ge", "Ge", "Ge", "Ge", "Ge", "Ge", "Ge", "Ge", "Ge", "Ge", "Ge", "Ge", "Ge", "Ge", "Ge", "Ge", "Ge", "Ge", "Ge", "Ge", "Ge", "Ge", "Ge", "Ge", "Ge", "Ge", "Ge", "Ge", "Ge", "Ge", "Ge", "Ge", "Ge", "Ge", "Ge", "Ge", "Ge", "Ge", "Ge", "Ge", "Ge", "Ge", "Ge", "Ge", "Ge", "Ge", "Cu", "As", "As", "Cu", "Cu", "Cu", "As", "As", "As", "Cu", "Cu", "As", "Cu", "Cu", "Cu", "Cu", "Cu", "Cu", "As", "As", "As", "As", "As", "As", "Cu", "Cu", "Cu", "Cu", "Cu", "Cu", "Cu", "Cu", "Cu", "Cu", "Cu", "Cu", "As", "As", "As", "Cu", "Cu", "Cu", "As", "As", "As", "Cu", "Cu", "Cu", "Cu", "Cu", "Cu", "Cu", "Cu", "Cu", "As", "As", "As", "Cu", "Cu", "Cu", "As", "As", "As", "Cu", "Cu", "Cu", "Cu", "Cu", "Cu", "Cu", "Cu", "Cu"], "cartesian_positions_angstrom": [[-5.335, 5.301, -17.271], [-10.431, 5.316, -17.203], [-8.008, 1.697, -17.158], [-16.009, 5.182, -17.257], [-13.329, 1.829, -16.975], [-2.653, 1.807, -16.968], [-13.386, 5.127, -17.221], [-2.596, 5.118, -17.278], [0.015, 1.876, -17.033], [-10.649, 1.963, -16.821], [-7.849, 5.014, -16.771], [-5.379, 1.969, -16.835], [-14.77, 3.476, -15.701], [-1.29, 3.482, -15.699], [-3.946, 3.704, -15.717], [-12.052, 3.688, -15.676], [-9.45, 3.712, -15.396], [-7.691, 2.041, -14.77], [-13.661, 5.48, -14.738], [-2.387, 5.508, -14.775], [-7.29, 4.596, -14.413], [-0.002, 5.145, -14.387], [-2.808, 2.062, -14.28], [-13.374, 2.059, -14.273], [-5.334, 2.086, -14.296], [-10.887, 1.962, -14.217], [-4.831, 5.326, -14.151], [-11.229, 5.237, -14.065], [-9.028, 0.516, -13.476], [-0.005, 4.162, -12.127], [-8.082, 4.323, -12.098], [-6.074, 2.842, -12.078], [-2.145, 2.94, -12.04], [-9.891, 2.637, -12.064], [-13.955, 2.89, -12.019], [-4.151, 4.36, -11.956], [-11.855, 4.166, -11.902], [-0.013, 5.668, -10.142], [-14.017, 1.371, -10.083], [-2.029, 1.432, -10.084], [-6.078, 1.446, -10.042], [-8.014, 5.624, -10.007], [-11.975, 5.685, -9.99], [-4.062, 0.082, -9.982], [-9.978, 1.397, -9.97], [-14.058, 2.819, -8.064], [0.002, 4.278, -8.075], [-1.997, 2.843, -8.054], [-6.026, 2.842, -8.021], [-4.016, 4.259, -8.033], [-10.025, 2.846, -8.004], [-12.046, 4.238, -8.015], [-8.019, 4.247, -7.998], [-14.047, 1.419, -6.02], [-10.033, 1.419, -6.02], [-6.02, 1.419, -6.02], [-2.007, 1.419, -6.02], [-12.04, 0.0, -6.02], [-8.027, 0.0, -6.02], [-4.013, 0.0, -6.02], [0.0, 0.0, -6.02], [-12.04, 4.257, -4.013], [-8.027, 4.257, -4.013], [-4.013, 4.257, -4.013], [0.0, 4.257, -4.013], [-10.033, 2.838, -4.013], [-6.02, 2.838, -4.013], [-2.007, 2.838, -4.013], [-14.047, 2.838, -4.013], [-10.033, 1.419, -2.007], [-6.02, 1.419, -2.007], [-2.007, 1.419, -2.007], [-14.047, 1.419, -2.007], [-8.027, 0.0, -2.007], [-4.013, 0.0, -2.007], [0.0, 0.0, -2.007], [-12.04, 0.0, -2.007], [-8.027, 4.257, 0.0], [-4.013, 4.257, 0.0], [0.0, 4.257, 0.0], [-12.04, 4.257, 0.0], [-6.02, 2.838, 0.0], [-2.007, 2.838, 0.0], [-14.047, 2.838, 0.0], [-10.033, 2.838, 0.0], [-6.02, 1.419, 2.007], [-2.007, 1.419, 2.007], [-14.047, 1.419, 2.007], [-10.033, 1.419, 2.007], [-4.013, 0.0, 2.007], [0.0, 0.0, 2.007], [-12.04, 0.0, 2.007], [-8.027, 0.0, 2.007], [-4.013, 4.257, 4.013], [0.0, 4.257, 4.013], [-12.04, 4.257, 4.013], [-8.027, 4.257, 4.013], [-2.007, 2.838, 4.013], [-14.047, 2.838, 4.013], [-10.033, 2.838, 4.013], [-6.02, 2.838, 4.013], [-2.007, 1.419, 6.02], [-14.047, 1.419, 6.02], [-10.033, 1.419, 6.02], [-6.02, 1.419, 6.02], [0.0, 0.0, 6.02], [-12.04, 0.0, 6.02], [-8.027, 0.0, 6.02], [-4.013, 0.0, 6.02], [-4.012, 4.242, 7.987], [-6.026, 2.868, 7.978], [-8.041, 4.254, 8.006], [-2.001, 2.842, 8.017], [0.002, 4.265, 8.063], [-14.048, 2.814, 8.088], [-12.046, 4.268, 8.085], [-10.047, 2.827, 8.06], [-5.994, 1.471, 9.96], [-7.965, 5.721, 9.959], [-0.065, 0.01, 10.097], [-4.06, 5.662, 9.957], [-2.088, 1.403, 10.0], [-14.066, 1.376, 10.133], [-9.999, 1.395, 10.083], [-12.022, 5.655, 10.158], [-7.86, 4.266, 11.901], [-0.131, 4.167, 12.047], [-5.91, 2.738, 12.058], [-9.886, 2.89, 12.044], [-14.096, 2.868, 12.099], [-4.152, 4.449, 12.071], [-2.234, 2.878, 11.95], [-11.991, 4.162, 12.152], [-5.064, 0.712, 13.374], [-7.29, 5.407, 14.034], [-0.708, 5.003, 14.325], [-3.267, 5.059, 14.305], [-6.727, 2.144, 14.296], [-0.611, 1.649, 14.697], [-14.298, 2.025, 14.414], [-9.162, 2.121, 14.32], [-11.866, 5.086, 14.446], [-14.246, 5.418, 14.869], [-9.598, 5.618, 14.954], [-2.971, 1.822, 14.111], [-4.695, 3.207, 15.394], [-15.603, 3.562, 15.889], [-13.006, 3.45, 15.856], [-7.8, 3.793, 15.737], [-2.155, 3.398, 15.761], [-10.478, 3.493, 15.841], [-3.717, 5.05, 16.829], [-6.297, 1.994, 16.816], [-0.934, 1.888, 17.266], [-11.712, 1.906, 17.253], [-14.325, 5.134, 17.372], [-9.038, 5.152, 17.357], [-14.347, 1.843, 17.339], [-8.975, 1.852, 17.055], [-11.667, 5.205, 17.336], [-6.284, 5.313, 17.286], [-3.638, 1.704, 17.33], [-1.084, 5.208, 17.223], [-15.743, 3.559, 18.599], [-4.985, 3.507, 18.409], [-10.309, 3.41, 18.592], [-2.401, 3.542, 18.466], [-7.575, 3.445, 18.434], [-13.007, 3.531, 18.645], [-1.094, 5.088, 19.947], [-6.246, 5.086, 19.901], [-11.625, 5.098, 20.036], [-3.647, 5.149, 19.99], [-8.975, 5.146, 19.882], [-14.418, 5.179, 20.001], [-3.706, 1.878, 19.855], [-8.876, 1.885, 19.935], [-14.395, 1.888, 19.987], [-1.012, 1.797, 19.819], [-6.289, 1.809, 19.948], [-11.743, 1.792, 19.884], [-2.354, 3.341, 21.322], [-7.593, 3.513, 21.282], [-13.053, 3.489, 21.324], [-4.929, 3.459, 21.347], [-10.308, 3.401, 21.288], [-15.766, 3.416, 21.326], [-3.561, 5.136, 22.659], [-8.999, 5.128, 22.54], [-14.432, 5.124, 22.599], [-6.276, 5.214, 22.605], [-11.651, 5.177, 22.617], [-1.005, 5.17, 22.532], [-6.268, 1.923, 22.709], [-11.742, 1.904, 22.677], [-0.998, 1.878, 22.778], [-3.672, 1.826, 22.969], [-8.925, 1.818, 22.734], [-14.365, 1.828, 22.788], [-4.932, 3.63, 24.131], [-10.33, 3.489, 23.978], [-15.705, 3.586, 24.101], [-7.653, 3.536, 23.998], [-13.061, 3.557, 24.07], [-2.257, 3.6, 24.134]]}}, {"contact_face": "(001)", "contact_strains_percent": [6.2, 0.1], "area_angstrom2": 91.1, "formula": "As36Cu69Ge104", "electron_barrier_eV": 0.62, "hole_barrier_eV": 0.03, "interface_energy_J_per_m2": 0.6, "rough_electron_barriers_at_the_semiconductors_upper_and_lower_faces_from_the_field_in_its_middle_eV": [0.68, 0.57], "k_mesh": [6, 2, 1], "largest_force_eV_per_angstrom": 0.059, "relaxation_settled": true, "thickest_mixed_layer_angstrom": 0.0, "contact_atoms": 105, "contact_atoms_over_3.6_angstrom_from_the_semiconductors": 84, "structure_from_the_learned_potential": {"lattice_angstrom": [[0.0, 5.676, 0.0], [-16.053, 0.0, 0.0], [-6.853, -2.72, 43.18]], "species": ["As", "As", "As", "As", "As", "As", "Cu", "Cu", "Cu", "Cu", "Cu", "Cu", "Cu", "Cu", "Cu", "Cu", "Cu", "Cu", "As", "As", "As", "As", "As", "As", "Cu", "Cu", "Cu", "Cu", "Cu", "Cu", "Ge", "Ge", "Ge", "Ge", "Ge", "Ge", "Ge", "Ge", "Ge", "Ge", "Ge", "Ge", "Ge", "Ge", "Ge", "Ge", "Ge", "Ge", "Ge", "Ge", "Ge", "Ge", "Ge", "Ge", "Ge", "Ge", "Ge", "Ge", "Ge", "Ge", "Ge", "Ge", "Ge", "Ge", "Ge", "Ge", "Ge", "Ge", "Ge", "Ge", "Ge", "Ge", "Ge", "Ge", "Ge", "Ge", "Ge", "Ge", "Ge", "Ge", "Ge", "Ge", "Ge", "Ge", "Ge", "Ge", "Ge", "Ge", "Ge", "Ge", "Ge", "Ge", "Ge", "Ge", "Ge", "Ge", "Ge", "Ge", "Ge", "Ge", "Ge", "Ge", "Ge", "Ge", "Ge", "Ge", "Ge", "Ge", "Ge", "Ge", "Ge", "Ge", "Ge", "Ge", "Ge", "Ge", "Ge", "Ge", "Ge", "Ge", "Ge", "Ge", "Ge", "Ge", "Ge", "Ge", "Ge", "Ge", "Ge", "Ge", "Ge", "Ge", "Ge", "Ge", "Cu", "Cu", "Cu", "As", "As", "As", "As", "As", "As", "Cu", "Cu", "Cu", "Cu", "Cu", "Cu", "Cu", "Cu", "Cu", "Cu", "Cu", "Cu", "As", "As", "As", "As", "As", "As", "Cu", "Cu", "Cu", "Cu", "Cu", "Cu", "Cu", "Cu", "Cu", "Cu", "Cu", "Cu", "As", "As", "As", "As", "As", "As", "Cu", "Cu", "Cu", "Cu", "Cu", "Cu", "Cu", "Cu", "Cu", "Cu", "Cu", "Cu", "As", "As", "As", "As", "As", "As", "Cu", "Cu", "Cu", "Cu", "Cu", "Cu", "Cu", "Cu", "Cu", "Cu", "Cu", "Cu"], "cartesian_positions_angstrom": [[-13.052, 2.186, -17.7], [-5.372, 4.885, -17.541], [-10.411, 4.865, -17.581], [-7.899, 2.123, -17.492], [-2.584, 2.141, -17.513], [-15.87, 4.896, -17.538], [-14.513, 0.809, -16.316], [-11.884, 0.611, -16.244], [-3.83, 0.526, -16.197], [-14.454, 3.465, -16.07], [-4.0, 3.512, -15.989], [-1.153, 0.716, -16.07], [-6.617, 0.694, -15.899], [-9.224, 0.736, -15.968], [-11.826, 3.551, -15.932], [-6.573, 3.425, -15.78], [-1.129, 3.448, -15.731], [-9.245, 3.403, -15.773], [-7.941, 4.932, -14.392], [-2.66, 4.961, -14.445], [-15.576, 2.013, -14.439], [-13.074, 5.063, -14.451], [-5.291, 1.97, -14.282], [-10.626, 1.971, -14.296], [-15.534, 5.02, -14.368], [-10.552, 5.133, -14.246], [-2.854, 2.018, -14.274], [-13.108, 1.915, -14.283], [-5.164, 5.134, -14.2], [-1.116, 0.692, -13.21], [-7.989, 4.145, -12.07], [-14.052, 2.846, -12.145], [-12.065, 4.385, -12.113], [-3.956, 4.316, -12.082], [-10.1, 2.886, -12.051], [-5.915, 2.826, -12.031], [-0.054, 4.315, -12.081], [-1.986, 2.745, -12.056], [-8.021, 5.669, -10.108], [-10.055, 1.406, -10.074], [-5.975, 1.368, -10.055], [-14.086, 1.465, -10.086], [-12.091, 0.051, -10.058], [-3.955, 5.668, -10.027], [-0.0, 5.674, -10.037], [-1.987, 1.435, -9.995], [-8.024, 4.266, -8.06], [-10.032, 2.832, -8.051], [-6.022, 2.82, -8.051], [-12.044, 4.268, -8.057], [-14.048, 2.836, -8.04], [-4.011, 4.246, -8.027], [-16.041, 4.267, -8.021], [-1.994, 2.851, -8.002], [-14.047, 1.419, -6.02], [-10.033, 1.419, -6.02], [-6.02, 1.419, -6.02], [-2.007, 1.419, -6.02], [-12.04, 0.0, -6.02], [-8.027, 0.0, -6.02], [-4.013, 0.0, -6.02], [0.0, 0.0, -6.02], [-12.04, 4.257, -4.013], [-8.027, 4.257, -4.013], [-4.013, 4.257, -4.013], [0.0, 4.257, -4.013], [-10.033, 2.838, -4.013], [-6.02, 2.838, -4.013], [-2.007, 2.838, -4.013], [-14.047, 2.838, -4.013], [-10.033, 1.419, -2.007], [-6.02, 1.419, -2.007], [-2.007, 1.419, -2.007], [-14.047, 1.419, -2.007], [-8.027, 0.0, -2.007], [-4.013, 0.0, -2.007], [0.0, 0.0, -2.007], [-12.04, 0.0, -2.007], [-8.027, 4.257, 0.0], [-4.013, 4.257, 0.0], [0.0, 4.257, 0.0], [-12.04, 4.257, 0.0], [-6.02, 2.838, 0.0], [-2.007, 2.838, 0.0], [-14.047, 2.838, 0.0], [-10.033, 2.838, 0.0], [-6.02, 1.419, 2.007], [-2.007, 1.419, 2.007], [-14.047, 1.419, 2.007], [-10.033, 1.419, 2.007], [-4.013, 0.0, 2.007], [0.0, 0.0, 2.007], [-12.04, 0.0, 2.007], [-8.027, 0.0, 2.007], [-4.013, 4.257, 4.013], [0.0, 4.257, 4.013], [-12.04, 4.257, 4.013], [-8.027, 4.257, 4.013], [-2.007, 2.838, 4.013], [-14.047, 2.838, 4.013], [-10.033, 2.838, 4.013], [-6.02, 2.838, 4.013], [-2.007, 1.419, 6.02], [-14.047, 1.419, 6.02], [-10.033, 1.419, 6.02], [-6.02, 1.419, 6.02], [0.0, 0.0, 6.02], [-12.04, 0.0, 6.02], [-8.027, 0.0, 6.02], [-4.013, 0.0, 6.02], [-12.042, 4.232, 7.984], [-14.053, 2.839, 8.009], [-10.03, 2.841, 8.006], [-0.018, 4.255, 8.04], [-8.011, 4.255, 8.038], [-2.027, 2.827, 8.073], [-6.003, 2.827, 8.072], [-4.014, 4.304, 8.099], [-14.0, 1.376, 9.967], [-10.084, 1.378, 9.963], [-12.041, 5.598, 9.993], [-16.012, 0.024, 10.032], [-8.074, 0.026, 10.03], [-1.964, 1.445, 10.144], [-6.068, 1.444, 10.142], [-4.016, 0.04, 10.179], [-12.04, 4.19, 11.998], [-13.982, 2.674, 12.012], [-10.103, 2.669, 12.012], [-15.833, 4.279, 12.016], [-8.257, 4.275, 12.01], [-6.165, 2.944, 12.129], [-1.871, 2.948, 12.129], [-4.019, 4.199, 12.154], [-14.809, 1.883, 14.155], [-12.049, 5.171, 14.163], [-9.28, 1.88, 14.151], [-14.752, 5.072, 14.233], [-9.35, 5.072, 14.228], [-12.073, 1.96, 14.314], [-1.305, 2.103, 14.373], [-6.735, 2.103, 14.374], [-4.024, 5.002, 14.443], [-13.406, 3.506, 15.729], [-10.707, 3.501, 15.712], [-16.058, 3.639, 15.759], [-8.05, 3.636, 15.753], [-2.612, 0.714, 15.8], [-5.43, 0.72, 15.804], [-5.336, 3.517, 15.831], [-2.707, 3.522, 15.832], [-8.06, 0.575, 15.968], [0.013, 0.579, 15.975], [-13.375, 0.758, 16.089], [-10.742, 0.756, 16.078], [-12.054, 4.876, 17.444], [-14.808, 2.183, 17.451], [-9.307, 2.176, 17.432], [-1.402, 4.915, 17.444], [-6.649, 4.912, 17.437], [-4.02, 2.06, 17.409], [-12.05, 2.383, 17.594], [-9.447, 4.741, 17.58], [-1.338, 2.24, 17.504], [-14.666, 4.745, 17.595], [-6.719, 2.247, 17.498], [-4.025, 5.149, 17.5], [-14.652, 2.237, 19.854], [-12.043, 5.206, 19.856], [-3.995, 2.295, 19.778], [-1.24, 5.168, 19.815], [-9.398, 2.261, 19.838], [-6.753, 5.16, 19.814], [-12.037, 2.113, 19.972], [-9.374, 4.981, 19.968], [-1.292, 2.104, 19.908], [-14.682, 4.99, 19.987], [-6.731, 2.102, 19.896], [-4.018, 4.947, 19.892], [-13.323, 3.584, 21.555], [-10.646, 0.737, 21.594], [-2.592, 3.588, 21.44], [-15.987, 0.767, 21.585], [-7.998, 3.548, 21.524], [-5.308, 0.737, 21.469], [-13.418, 0.746, 21.63], [-10.752, 3.594, 21.528], [-2.719, 0.725, 21.473], [-0.017, 3.553, 21.516], [-8.087, 0.763, 21.568], [-5.441, 3.56, 21.436], [-14.714, 2.216, 23.18], [-12.023, 5.016, 23.149], [-4.011, 2.211, 23.016], [-1.343, 5.012, 23.071], [-9.372, 2.209, 23.167], [-6.67, 5.017, 23.079], [-11.99, 2.098, 23.257], [-9.334, 4.818, 23.263], [-1.396, 2.077, 23.207], [-14.724, 4.825, 23.289], [-6.645, 2.029, 23.225], [-4.043, 4.822, 23.113], [-14.742, 2.038, 25.618], [-12.153, 4.992, 25.541], [-3.994, 2.033, 25.388], [-1.291, 5.2, 25.48], [-9.184, 1.926, 25.553], [-6.878, 5.303, 25.448]]}, "structure_relaxed_in_r2scan": {"lattice_angstrom": [[0.0, 5.676, 0.0], [-16.053, 0.0, 0.0], [-6.869, -2.732, 43.105]], "species": ["As", "As", "As", "As", "As", "As", "Cu", "Cu", "Cu", "Cu", "Cu", "Cu", "Cu", "Cu", "Cu", "Cu", "Cu", "Cu", "As", "As", "As", "As", "As", "As", "Cu", "Cu", "Cu", "Cu", "Cu", "Cu", "Ge", "Ge", "Ge", "Ge", "Ge", "Ge", "Ge", "Ge", "Ge", "Ge", "Ge", "Ge", "Ge", "Ge", "Ge", "Ge", "Ge", "Ge", "Ge", "Ge", "Ge", "Ge", "Ge", "Ge", "Ge", "Ge", "Ge", "Ge", "Ge", "Ge", "Ge", "Ge", "Ge", "Ge", "Ge", "Ge", "Ge", "Ge", "Ge", "Ge", "Ge", "Ge", "Ge", "Ge", "Ge", "Ge", "Ge", "Ge", "Ge", "Ge", "Ge", "Ge", "Ge", "Ge", "Ge", "Ge", "Ge", "Ge", "Ge", "Ge", "Ge", "Ge", "Ge", "Ge", "Ge", "Ge", "Ge", "Ge", "Ge", "Ge", "Ge", "Ge", "Ge", "Ge", "Ge", "Ge", "Ge", "Ge", "Ge", "Ge", "Ge", "Ge", "Ge", "Ge", "Ge", "Ge", "Ge", "Ge", "Ge", "Ge", "Ge", "Ge", "Ge", "Ge", "Ge", "Ge", "Ge", "Ge", "Ge", "Ge", "Ge", "Ge", "Ge", "Ge", "Cu", "Cu", "Cu", "As", "As", "As", "As", "As", "As", "Cu", "Cu", "Cu", "Cu", "Cu", "Cu", "Cu", "Cu", "Cu", "Cu", "Cu", "Cu", "As", "As", "As", "As", "As", "As", "Cu", "Cu", "Cu", "Cu", "Cu", "Cu", "Cu", "Cu", "Cu", "Cu", "Cu", "Cu", "As", "As", "As", "As", "As", "As", "Cu", "Cu", "Cu", "Cu", "Cu", "Cu", "Cu", "Cu", "Cu", "Cu", "Cu", "Cu", "As", "As", "As", "As", "As", "As", "Cu", "Cu", "Cu", "Cu", "Cu", "Cu", "Cu", "Cu", "Cu", "Cu", "Cu", "Cu"], "cartesian_positions_angstrom": [[-13.056, 2.183, -17.647], [-5.356, 4.899, -17.494], [-10.37, 4.876, -17.544], [-7.898, 2.149, -17.478], [-2.554, 2.14, -17.449], [-15.872, 4.894, -17.426], [-14.505, 0.831, -16.24], [-11.888, 0.577, -16.229], [-3.808, 0.528, -16.153], [-14.44, 3.453, -15.991], [-3.972, 3.52, -15.953], [-1.148, 0.724, -15.991], [-6.613, 0.728, -15.903], [-9.208, 0.761, -15.961], [-11.841, 3.556, -15.903], [-6.55, 3.418, -15.778], [-1.139, 3.448, -15.679], [-9.238, 3.397, -15.767], [-7.914, 4.928, -14.414], [-2.704, 4.949, -14.356], [-15.576, 2.029, -14.377], [-13.07, 5.051, -14.395], [-5.273, 1.975, -14.284], [-10.619, 1.982, -14.305], [-15.532, 5.015, -14.358], [-10.538, 5.131, -14.334], [-2.835, 1.998, -14.275], [-13.111, 1.889, -14.285], [-5.174, 5.142, -14.252], [-1.111, 0.677, -13.2], [-7.996, 4.17, -12.072], [-14.088, 2.823, -12.093], [-12.108, 4.333, -12.081], [-3.939, 4.285, -12.037], [-10.099, 2.894, -12.058], [-5.932, 2.837, -12.036], [-0.067, 4.314, -12.076], [-1.989, 2.723, -12.048], [-8.026, 5.681, -10.106], [-10.061, 1.411, -10.078], [-5.985, 1.383, -10.049], [-14.105, 1.426, -10.056], [-12.093, 0.048, -10.049], [-3.963, 5.694, -10.024], [-0.017, 5.646, -10.014], [-1.983, 1.438, -9.974], [-8.03, 4.268, -8.061], [-10.034, 2.836, -8.054], [-6.026, 2.834, -8.049], [-12.046, 4.257, -8.055], [-14.054, 2.838, -8.036], [-4.014, 4.246, -8.031], [-16.049, 4.258, -8.006], [-2.0, 2.85, -7.994], [-14.047, 1.419, -6.02], [-10.033, 1.419, -6.02], [-6.02, 1.419, -6.02], [-2.007, 1.419, -6.02], [-12.04, 0.0, -6.02], [-8.027, 0.0, -6.02], [-4.013, 0.0, -6.02], [0.0, 0.0, -6.02], [-12.04, 4.257, -4.013], [-8.027, 4.257, -4.013], [-4.013, 4.257, -4.013], [0.0, 4.257, -4.013], [-10.033, 2.838, -4.013], [-6.02, 2.838, -4.013], [-2.007, 2.838, -4.013], [-14.047, 2.838, -4.013], [-10.033, 1.419, -2.007], [-6.02, 1.419, -2.007], [-2.007, 1.419, -2.007], [-14.047, 1.419, -2.007], [-8.027, 0.0, -2.007], [-4.013, 0.0, -2.007], [0.0, 0.0, -2.007], [-12.04, 0.0, -2.007], [-8.027, 4.257, 0.0], [-4.013, 4.257, 0.0], [0.0, 4.257, 0.0], [-12.04, 4.257, 0.0], [-6.02, 2.838, 0.0], [-2.007, 2.838, 0.0], [-14.047, 2.838, 0.0], [-10.033, 2.838, 0.0], [-6.02, 1.419, 2.007], [-2.007, 1.419, 2.007], [-14.047, 1.419, 2.007], [-10.033, 1.419, 2.007], [-4.013, 0.0, 2.007], [0.0, 0.0, 2.007], [-12.04, 0.0, 2.007], [-8.027, 0.0, 2.007], [-4.013, 4.257, 4.013], [0.0, 4.257, 4.013], [-12.04, 4.257, 4.013], [-8.027, 4.257, 4.013], [-2.007, 2.838, 4.013], [-14.047, 2.838, 4.013], [-10.033, 2.838, 4.013], [-6.02, 2.838, 4.013], [-2.007, 1.419, 6.02], [-14.047, 1.419, 6.02], [-10.033, 1.419, 6.02], [-6.02, 1.419, 6.02], [0.0, 0.0, 6.02], [-12.04, 0.0, 6.02], [-8.027, 0.0, 6.02], [-4.013, 0.0, 6.02], [-12.039, 4.235, 7.985], [-14.046, 2.843, 8.016], [-10.033, 2.846, 8.011], [-0.009, 4.253, 8.043], [-8.016, 4.254, 8.041], [-2.019, 2.836, 8.071], [-6.006, 2.838, 8.07], [-4.012, 4.299, 8.094], [-13.986, 1.382, 9.977], [-10.086, 1.395, 9.976], [-12.033, 5.61, 9.986], [-16.002, 0.038, 10.035], [-8.073, 0.046, 10.026], [-1.96, 1.448, 10.132], [-6.062, 1.452, 10.13], [-4.012, 0.049, 10.16], [-12.027, 4.219, 11.992], [-13.965, 2.684, 12.033], [-10.095, 2.674, 12.043], [-15.829, 4.281, 12.021], [-8.252, 4.285, 11.999], [-6.159, 2.957, 12.12], [-1.87, 2.951, 12.123], [-4.013, 4.214, 12.141], [-14.83, 1.875, 14.201], [-12.086, 5.169, 14.183], [-9.252, 1.868, 14.191], [-14.764, 5.084, 14.235], [-9.326, 5.093, 14.216], [-12.12, 1.93, 14.191], [-1.302, 2.113, 14.391], [-6.732, 2.112, 14.388], [-4.021, 5.008, 14.464], [-13.385, 3.477, 15.689], [-10.733, 3.484, 15.629], [-16.037, 3.657, 15.757], [-8.067, 3.658, 15.737], [-2.61, 0.725, 15.801], [-5.428, 0.727, 15.805], [-5.326, 3.512, 15.817], [-2.71, 3.513, 15.816], [-8.055, 0.564, 15.995], [0.013, 0.568, 16.003], [-13.366, 0.778, 16.057], [-10.75, 0.757, 16.013], [-12.053, 4.875, 17.366], [-14.796, 2.19, 17.42], [-9.328, 2.188, 17.367], [-1.435, 4.9, 17.422], [-6.619, 4.891, 17.414], [-4.017, 2.06, 17.374], [-12.01, 2.394, 17.586], [-9.515, 4.726, 17.551], [-1.314, 2.241, 17.492], [-14.603, 4.736, 17.576], [-6.747, 2.257, 17.479], [-4.024, 5.117, 17.479], [-14.662, 2.183, 19.848], [-12.053, 5.159, 19.81], [-3.988, 2.29, 19.753], [-1.258, 5.164, 19.805], [-9.377, 2.204, 19.808], [-6.75, 5.139, 19.809], [-12.037, 2.108, 19.954], [-9.354, 4.984, 19.931], [-1.295, 2.105, 19.904], [-14.695, 4.978, 19.961], [-6.742, 2.099, 19.882], [-4.035, 4.939, 19.885], [-13.313, 3.588, 21.516], [-10.648, 0.725, 21.549], [-2.6, 3.582, 21.424], [-15.985, 0.748, 21.564], [-8.012, 3.543, 21.508], [-5.32, 0.754, 21.449], [-13.396, 0.718, 21.589], [-10.726, 3.584, 21.485], [-2.728, 0.732, 21.455], [-0.013, 3.554, 21.492], [-8.079, 0.752, 21.563], [-5.443, 3.545, 21.42], [-14.696, 2.208, 23.126], [-12.004, 5.013, 23.121], [-4.019, 2.203, 22.997], [-1.355, 5.015, 23.038], [-9.378, 2.197, 23.142], [-6.665, 5.007, 23.053], [-12.008, 2.091, 23.214], [-9.352, 4.828, 23.233], [-1.397, 2.079, 23.171], [-14.721, 4.824, 23.24], [-6.639, 2.038, 23.232], [-4.046, 4.84, 23.075], [-14.737, 2.057, 25.563], [-12.141, 4.984, 25.507], [-4.09, 2.026, 25.358], [-1.332, 5.19, 25.446], [-9.168, 1.914, 25.51], [-6.896, 5.299, 25.413]]}}, {"contact_face": "(001)", "contact_strains_percent": [6.2, 0.1], "area_angstrom2": 91.1, "formula": "As36Cu73Ge112", "electron_barrier_eV": 0.55, "hole_barrier_eV": 0.1, "interface_energy_J_per_m2": 0.58, "k_mesh": [4, 2, 1], "largest_force_eV_per_angstrom": 0.068, "relaxation_settled": true, "thickest_mixed_layer_angstrom": 0.0, "contact_atoms": 109, "contact_atoms_over_3.6_angstrom_from_the_semiconductors": 85, "structure_from_the_learned_potential": {"lattice_angstrom": [[8.027, 0.0, 0.0], [0.0, 11.351, 0.0], [-2.605, -1.345, 45.742]], "species": ["Cu", "Cu", "Cu", "Cu", "Cu", "Cu", "Cu", "Cu", "Cu", "Cu", "Cu", "Cu", "As", "As", "Cu", "Cu", "As", "As", "Cu", "Cu", "As", "As", "Cu", "Cu", "Ge", "Ge", "Ge", "Ge", "Ge", "Ge", "Ge", "Ge", "Ge", "Ge", "Ge", "Ge", "Ge", "Ge", "Ge", "Ge", "Ge", "Ge", "Ge", "Ge", "Ge", "Ge", "Ge", "Ge", "Ge", "Ge", "Ge", "Ge", "Ge", "Ge", "Ge", "Ge", "Ge", "Ge", "Ge", "Ge", "Ge", "Ge", "Ge", "Ge", "Ge", "Ge", "Ge", "Ge", "Ge", "Ge", "Ge", "Ge", "Ge", "Ge", "Ge", "Ge", "Ge", "Ge", "Ge", "Ge", "Ge", "Ge", "Ge", "Ge", "Ge", "Ge", "Ge", "Ge", "Ge", "Ge", "Ge", "Ge", "Ge", "Ge", "Ge", "Ge", "Ge", "Ge", "Ge", "Ge", "Ge", "Ge", "Ge", "Ge", "Ge", "Ge", "Ge", "Ge", "Ge", "Ge", "Ge", "Ge", "Ge", "Ge", "Ge", "Ge", "Ge", "Ge", "Ge", "Ge", "Ge", "Ge", "Ge", "Ge", "Ge", "Ge", "Ge", "Ge", "Ge", "Ge", "Ge", "Ge", "Ge", "Ge", "Ge", "Ge", "Cu", "Cu", "Cu", "As", "As", "Cu", "Cu", "As", "As", "Cu", "Cu", "As", "As", "Cu", "Cu", "Cu", "Cu", "Cu", "Cu", "Cu", "Cu", "Cu", "Cu", "Cu", "Cu", "As", "As", "As", "As", "As", "As", "Cu", "Cu", "Cu", "Cu", "Cu", "Cu", "Cu", "Cu", "Cu", "Cu", "Cu", "Cu", "As", "As", "As", "As", "As", "As", "Cu", "Cu", "Cu", "Cu", "Cu", "Cu", "Cu", "Cu", "Cu", "Cu", "Cu", "Cu", "As", "As", "As", "As", "As", "As", "Cu", "Cu", "Cu", "Cu", "Cu", "Cu", "Cu", "Cu", "Cu", "Cu", "Cu", "Cu", "As", "As", "As", "As", "As", "As"], "cartesian_positions_angstrom": [[6.003, 1.379, -18.368], [2.755, 8.759, -18.258], [0.017, 2.922, -18.331], [6.845, 8.401, -18.635], [0.53, 10.377, -18.185], [4.064, 10.904, -18.172], [2.026, 1.209, -18.175], [0.819, 6.792, -18.347], [4.784, 6.977, -18.176], [1.989, 4.584, -17.967], [5.826, 4.63, -17.816], [3.98, 2.881, -18.113], [2.798, 6.596, -16.92], [6.904, 6.555, -16.962], [6.223, 10.528, -17.187], [7.969, 0.982, -16.734], [5.933, 2.691, -16.322], [1.826, 2.711, -16.278], [3.805, 4.275, -16.104], [7.885, 4.275, -16.194], [4.095, 9.849, -16.044], [0.059, 9.877, -15.838], [2.026, 8.587, -15.874], [6.044, 8.462, -15.882], [8.034, 5.531, -14.166], [4.019, 5.543, -14.129], [5.961, 1.486, -14.098], [2.01, 1.494, -14.078], [3.984, 0.026, -14.142], [2.009, 6.968, -14.1], [6.027, 6.956, -14.056], [-0.016, 0.107, -13.994], [6.012, 8.501, -12.125], [2.006, 8.506, -12.148], [4.008, 9.944, -12.112], [8.021, 9.927, -12.049], [6.021, 2.863, -12.051], [4.027, 4.28, -12.035], [8.044, 4.26, -12.072], [2.03, 2.862, -12.034], [6.023, 7.117, -10.067], [2.009, 7.12, -10.082], [6.02, 1.408, -10.06], [2.013, 1.404, -10.051], [8.032, 5.682, -10.059], [4.015, 5.693, -10.032], [4.016, 11.327, -10.066], [8.027, 11.334, -10.034], [6.021, 8.51, -8.036], [6.022, 2.83, -8.041], [2.01, 2.834, -8.038], [2.009, 8.506, -8.043], [4.018, 4.262, -8.031], [8.028, 4.265, -8.042], [4.014, 9.931, -8.035], [8.03, 9.928, -8.022], [6.02, 7.095, -6.02], [6.02, 1.419, -6.02], [2.007, 7.095, -6.02], [2.007, 1.419, -6.02], [0.0, 0.0, -6.02], [0.0, 5.676, -6.02], [4.013, 0.0, -6.02], [4.013, 5.676, -6.02], [0.0, 9.932, -4.013], [0.0, 4.257, -4.013], [4.013, 9.932, -4.013], [4.013, 4.257, -4.013], [2.007, 2.838, -4.013], [2.007, 8.514, -4.013], [6.02, 2.838, -4.013], [6.02, 8.514, -4.013], [2.007, 1.419, -2.007], [2.007, 7.095, -2.007], [6.02, 1.419, -2.007], [6.02, 7.095, -2.007], [4.013, 5.676, -2.007], [4.013, 0.0, -2.007], [0.0, 5.676, -2.007], [0.0, 0.0, -2.007], [4.013, 4.257, 0.0], [4.013, 9.932, 0.0], [0.0, 4.257, 0.0], [0.0, 9.932, 0.0], [6.02, 8.514, 0.0], [6.02, 2.838, 0.0], [2.007, 8.514, 0.0], [2.007, 2.838, 0.0], [6.02, 7.095, 2.007], [6.02, 1.419, 2.007], [2.007, 7.095, 2.007], [2.007, 1.419, 2.007], [0.0, 0.0, 2.007], [0.0, 5.676, 2.007], [4.013, 0.0, 2.007], [4.013, 5.676, 2.007], [0.0, 9.932, 4.013], [0.0, 4.257, 4.013], [4.013, 9.932, 4.013], [4.013, 4.257, 4.013], [2.007, 2.838, 4.013], [2.007, 8.514, 4.013], [6.02, 2.838, 4.013], [6.02, 8.514, 4.013], [2.007, 1.419, 6.02], [2.007, 7.095, 6.02], [6.02, 1.419, 6.02], [6.02, 7.095, 6.02], [4.013, 5.676, 6.02], [4.013, 0.0, 6.02], [0.0, 5.676, 6.02], [0.0, 0.0, 6.02], [8.024, 4.25, 8.028], [4.013, 4.25, 8.027], [8.02, 9.941, 8.034], [4.02, 9.942, 8.039], [2.007, 8.521, 8.04], [6.019, 8.504, 8.049], [2.006, 2.824, 8.035], [6.018, 2.817, 8.05], [8.033, 5.658, 10.042], [4.0, 5.649, 10.047], [2.008, 7.067, 10.03], [6.013, 7.05, 10.048], [8.015, 11.366, 10.038], [4.019, 11.361, 10.053], [2.005, 1.424, 10.068], [6.015, 1.45, 10.119], [8.018, 9.87, 12.012], [4.035, 9.887, 12.054], [2.01, 8.476, 12.06], [2.002, 2.848, 12.098], [6.016, 2.987, 12.091], [6.016, 8.428, 12.097], [0.04, 4.384, 12.129], [3.953, 4.386, 12.142], [1.967, 5.233, 13.633], [6.077, 1.247, 13.764], [2.033, 1.231, 13.854], [8.051, 11.377, 13.935], [4.056, 11.437, 13.969], [7.557, 5.265, 14.338], [4.436, 5.315, 14.334], [1.938, 7.513, 14.41], [6.014, 7.302, 14.382], [-0.156, 9.024, 14.636], [3.723, 9.155, 14.657], [5.918, 3.345, 14.868], [1.876, 3.266, 15.078], [2.194, 5.438, 16.174], [8.049, 7.09, 16.176], [4.076, 7.18, 16.099], [7.837, 3.364, 16.354], [3.959, 3.55, 16.291], [5.776, 9.065, 16.154], [7.633, 10.889, 16.26], [3.575, 10.982, 16.333], [1.725, 9.138, 16.34], [5.556, 1.335, 16.251], [6.152, 5.273, 16.46], [1.5, 1.272, 16.366], [7.733, 8.983, 17.786], [8.254, 5.337, 17.823], [7.545, 1.381, 17.826], [3.779, 9.03, 17.768], [4.166, 5.463, 17.839], [3.615, 1.549, 17.788], [2.076, 7.146, 17.958], [1.862, 3.393, 17.815], [1.538, 10.906, 18.072], [5.987, 7.233, 17.987], [5.753, 3.182, 17.99], [5.661, 10.848, 17.916], [0.058, 9.213, 20.162], [-0.226, 5.391, 20.217], [0.343, 1.346, 20.071], [4.063, 9.229, 20.17], [3.837, 5.318, 20.229], [4.285, 1.598, 20.097], [1.595, 7.18, 20.324], [2.092, 3.418, 20.216], [2.122, 10.861, 20.372], [5.609, 7.228, 20.363], [6.043, 3.551, 20.326], [6.106, 10.965, 20.275], [1.799, 9.037, 22.027], [1.818, 5.222, 21.913], [2.254, 1.536, 21.777], [5.879, 9.177, 21.962], [5.749, 5.342, 21.999], [6.255, 1.546, 21.73], [7.616, 7.239, 21.911], [8.145, 3.344, 21.742], [8.098, 10.979, 21.942], [3.583, 7.245, 21.877], [4.066, 3.44, 21.918], [4.147, 11.059, 21.92], [7.806, 9.078, 23.489], [7.816, 5.265, 23.413], [8.264, 1.547, 23.42], [3.804, 9.129, 23.516], [3.73, 5.368, 23.543], [4.243, 1.564, 23.486], [1.67, 7.044, 23.682], [2.242, 3.231, 23.738], [2.204, 11.096, 23.594], [5.543, 7.263, 23.585], [6.313, 3.238, 23.587], [6.189, 11.181, 23.668], [-0.33, 9.388, 25.842], [0.184, 5.572, 25.779], [-0.38, 1.722, 25.736], [3.714, 9.322, 25.971], [3.855, 4.832, 25.904], [3.609, 2.131, 25.742], [2.107, 7.527, 26.006], [1.56, 3.537, 26.099], [1.408, 11.203, 25.883], [6.307, 7.32, 25.849], [5.814, 3.432, 25.934], [5.511, 10.963, 25.986]]}, "structure_relaxed_in_r2scan": {"lattice_angstrom": [[8.027, 0.0, 0.0], [0.0, 11.351, 0.0], [-2.604, -1.344, 45.733]], "species": ["Cu", "Cu", "Cu", "Cu", "Cu", "Cu", "Cu", "Cu", "Cu", "Cu", "Cu", "Cu", "As", "As", "Cu", "Cu", "As", "As", "Cu", "Cu", "As", "As", "Cu", "Cu", "Ge", "Ge", "Ge", "Ge", "Ge", "Ge", "Ge", "Ge", "Ge", "Ge", "Ge", "Ge", "Ge", "Ge", "Ge", "Ge", "Ge", "Ge", "Ge", "Ge", "Ge", "Ge", "Ge", "Ge", "Ge", "Ge", "Ge", "Ge", "Ge", "Ge", "Ge", "Ge", "Ge", "Ge", "Ge", "Ge", "Ge", "Ge", "Ge", "Ge", "Ge", "Ge", "Ge", "Ge", "Ge", "Ge", "Ge", "Ge", "Ge", "Ge", "Ge", "Ge", "Ge", "Ge", "Ge", "Ge", "Ge", "Ge", "Ge", "Ge", "Ge", "Ge", "Ge", "Ge", "Ge", "Ge", "Ge", "Ge", "Ge", "Ge", "Ge", "Ge", "Ge", "Ge", "Ge", "Ge", "Ge", "Ge", "Ge", "Ge", "Ge", "Ge", "Ge", "Ge", "Ge", "Ge", "Ge", "Ge", "Ge", "Ge", "Ge", "Ge", "Ge", "Ge", "Ge", "Ge", "Ge", "Ge", "Ge", "Ge", "Ge", "Ge", "Ge", "Ge", "Ge", "Ge", "Ge", "Ge", "Ge", "Ge", "Ge", "Ge", "Cu", "Cu", "Cu", "As", "As", "Cu", "Cu", "As", "As", "Cu", "Cu", "As", "As", "Cu", "Cu", "Cu", "Cu", "Cu", "Cu", "Cu", "Cu", "Cu", "Cu", "Cu", "Cu", "As", "As", "As", "As", "As", "As", "Cu", "Cu", "Cu", "Cu", "Cu", "Cu", "Cu", "Cu", "Cu", "Cu", "Cu", "Cu", "As", "As", "As", "As", "As", "As", "Cu", "Cu", "Cu", "Cu", "Cu", "Cu", "Cu", "Cu", "Cu", "Cu", "Cu", "Cu", "As", "As", "As", "As", "As", "As", "Cu", "Cu", "Cu", "Cu", "Cu", "Cu", "Cu", "Cu", "Cu", "Cu", "Cu", "Cu", "As", "As", "As", "As", "As", "As"], "cartesian_positions_angstrom": [[5.975, 1.334, -18.327], [2.773, 8.742, -18.232], [-0.023, 2.921, -18.305], [6.884, 8.39, -18.618], [0.554, 10.363, -18.175], [4.087, 10.876, -18.152], [2.034, 1.164, -18.136], [0.841, 6.779, -18.354], [4.798, 6.999, -18.118], [1.973, 4.547, -17.963], [5.784, 4.611, -17.797], [3.946, 2.855, -18.096], [2.806, 6.566, -16.907], [6.93, 6.52, -16.966], [6.259, 10.489, -17.202], [7.952, 0.983, -16.743], [5.92, 2.68, -16.308], [1.816, 2.71, -16.258], [3.78, 4.273, -16.1], [7.862, 4.249, -16.169], [4.127, 9.798, -16.029], [0.066, 9.821, -15.839], [2.043, 8.568, -15.851], [6.066, 8.423, -15.88], [8.038, 5.524, -14.148], [4.013, 5.525, -14.113], [5.969, 1.49, -14.079], [2.014, 1.48, -14.073], [3.995, 0.014, -14.161], [2.015, 6.955, -14.073], [6.02, 6.93, -14.031], [-0.024, 0.093, -14.021], [6.004, 8.502, -12.122], [1.993, 8.511, -12.131], [4.002, 9.946, -12.117], [8.007, 9.935, -12.049], [6.024, 2.864, -12.032], [4.028, 4.266, -12.021], [8.05, 4.246, -12.059], [2.033, 2.85, -12.025], [6.02, 7.111, -10.066], [2.002, 7.111, -10.072], [6.016, 1.396, -10.052], [2.01, 1.394, -10.042], [8.025, 5.682, -10.061], [4.012, 5.694, -10.037], [4.011, 11.324, -10.066], [8.025, 11.335, -10.032], [6.02, 8.512, -8.037], [6.02, 2.836, -8.044], [2.01, 2.836, -8.04], [2.003, 8.514, -8.04], [4.014, 4.266, -8.033], [8.03, 4.265, -8.041], [4.013, 9.932, -8.035], [8.024, 9.93, -8.021], [6.02, 7.095, -6.02], [6.02, 1.419, -6.02], [2.007, 7.095, -6.02], [2.007, 1.419, -6.02], [0.0, 0.0, -6.02], [0.0, 5.676, -6.02], [4.013, 0.0, -6.02], [4.013, 5.676, -6.02], [0.0, 9.932, -4.013], [0.0, 4.257, -4.013], [4.013, 9.932, -4.013], [4.013, 4.257, -4.013], [2.007, 2.838, -4.013], [2.007, 8.514, -4.013], [6.02, 2.838, -4.013], [6.02, 8.514, -4.013], [2.007, 1.419, -2.007], [2.007, 7.095, -2.007], [6.02, 1.419, -2.007], [6.02, 7.095, -2.007], [4.013, 5.676, -2.007], [4.013, 0.0, -2.007], [0.0, 5.676, -2.007], [0.0, 0.0, -2.007], [4.013, 4.257, 0.0], [4.013, 9.932, 0.0], [0.0, 4.257, 0.0], [0.0, 9.932, 0.0], [6.02, 8.514, 0.0], [6.02, 2.838, 0.0], [2.007, 8.514, 0.0], [2.007, 2.838, 0.0], [6.02, 7.095, 2.007], [6.02, 1.419, 2.007], [2.007, 7.095, 2.007], [2.007, 1.419, 2.007], [0.0, 0.0, 2.007], [0.0, 5.676, 2.007], [4.013, 0.0, 2.007], [4.013, 5.676, 2.007], [0.0, 9.932, 4.013], [0.0, 4.257, 4.013], [4.013, 9.932, 4.013], [4.013, 4.257, 4.013], [2.007, 2.838, 4.013], [2.007, 8.514, 4.013], [6.02, 2.838, 4.013], [6.02, 8.514, 4.013], [2.007, 1.419, 6.02], [2.007, 7.095, 6.02], [6.02, 1.419, 6.02], [6.02, 7.095, 6.02], [4.013, 5.676, 6.02], [4.013, 0.0, 6.02], [0.0, 5.676, 6.02], [0.0, 0.0, 6.02], [8.027, 4.247, 8.028], [4.014, 4.244, 8.023], [8.018, 9.925, 8.02], [4.025, 9.927, 8.028], [2.01, 8.527, 8.031], [6.021, 8.501, 8.046], [2.008, 2.833, 8.026], [6.02, 2.83, 8.038], [8.042, 5.65, 10.044], [4.0, 5.635, 10.043], [2.015, 7.06, 10.005], [6.015, 7.032, 10.029], [8.014, 11.355, 10.018], [4.023, 11.35, 10.039], [2.006, 1.402, 10.033], [6.016, 1.435, 10.088], [8.014, 9.884, 12.009], [4.035, 9.9, 12.061], [2.006, 8.489, 12.015], [2.009, 2.83, 12.046], [6.022, 2.984, 12.039], [6.014, 8.432, 12.061], [0.052, 4.368, 12.13], [3.951, 4.372, 12.142], [1.976, 5.251, 13.659], [6.056, 1.242, 13.722], [2.011, 1.24, 13.828], [8.038, 11.4, 13.933], [4.041, 11.466, 13.988], [7.559, 5.252, 14.343], [4.455, 5.312, 14.333], [1.924, 7.54, 14.362], [5.992, 7.318, 14.344], [-0.161, 9.011, 14.62], [3.753, 9.146, 14.641], [5.927, 3.331, 14.842], [1.877, 3.251, 15.075], [2.206, 5.45, 16.169], [8.062, 7.067, 16.143], [4.087, 7.152, 16.082], [7.827, 3.366, 16.345], [3.971, 3.555, 16.253], [5.792, 9.064, 16.135], [7.61, 10.877, 16.247], [3.549, 10.966, 16.322], [1.729, 9.126, 16.306], [5.536, 1.336, 16.209], [6.165, 5.283, 16.441], [1.46, 1.25, 16.329], [7.74, 8.973, 17.775], [8.266, 5.329, 17.825], [7.52, 1.371, 17.818], [3.79, 9.026, 17.762], [4.197, 5.426, 17.837], [3.6, 1.536, 17.772], [2.104, 7.137, 17.961], [1.886, 3.396, 17.79], [1.52, 10.913, 18.057], [5.992, 7.236, 17.98], [5.724, 3.197, 17.992], [5.638, 10.873, 17.9], [0.07, 9.206, 20.154], [-0.244, 5.392, 20.23], [0.352, 1.345, 20.052], [4.076, 9.236, 20.175], [3.8, 5.344, 20.227], [4.294, 1.611, 20.076], [1.639, 7.166, 20.326], [2.073, 3.414, 20.195], [2.118, 10.861, 20.35], [5.657, 7.245, 20.374], [6.028, 3.569, 20.324], [6.095, 10.985, 20.253], [1.822, 9.036, 22.017], [1.827, 5.214, 21.911], [2.246, 1.55, 21.76], [5.917, 9.199, 21.965], [5.725, 5.365, 22.007], [6.24, 1.563, 21.727], [7.624, 7.237, 21.939], [8.153, 3.326, 21.735], [8.102, 10.978, 21.927], [3.6, 7.25, 21.884], [4.055, 3.449, 21.911], [4.172, 11.085, 21.909], [7.862, 9.104, 23.492], [7.843, 5.236, 23.408], [8.192, 1.536, 23.414], [3.845, 9.18, 23.499], [3.728, 5.383, 23.577], [4.176, 1.577, 23.488], [1.638, 7.039, 23.676], [2.192, 3.242, 23.726], [2.217, 11.118, 23.578], [5.496, 7.285, 23.591], [6.299, 3.261, 23.584], [6.191, 11.199, 23.668], [-0.298, 9.348, 25.844], [0.215, 5.558, 25.767], [-0.449, 1.662, 25.731], [3.732, 9.3, 25.959], [3.817, 4.803, 25.923], [3.553, 2.105, 25.75], [2.143, 7.481, 25.99], [1.518, 3.506, 26.104], [1.412, 11.18, 25.885], [6.342, 7.295, 25.83], [5.79, 3.426, 25.936], [5.528, 10.957, 26.005]]}}], "notes_on_the_results": {"notes": ["at hole barriers under 0.02 eV the Fermi level is inside r²SCAN's own valence band, whose holes may hold the barrier up"]}, "run_times": ["structure search with the learned potential PET-MAD, 6 runs (101 to 221 atoms): 557 to 1,475 s each on 16 vCPUs (AMD EPYC, Intel Xeon).", "r²SCAN relaxation in our DFT code (101 atoms): 84 s on 16 vCPUs (AMD EPYC).", "r²SCAN single point in our DFT code (101 atoms): 455 s on 16 vCPUs (AMD EPYC).", "r²SCAN relaxation in our DFT code, 3 runs (205 to 221 atoms): 255 to 353 s each on 60 vCPUs (Intel Xeon).", "r²SCAN single point in our DFT code, 3 runs (205 to 221 atoms): 220 to 1,039 s each on 60 vCPUs (AMD EPYC, Intel Xeon)."]}